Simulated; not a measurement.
{"formula": "Mg2Ag3Zn", "space_group": "Cmmm", "property": "relaxed structure and formation energy", "method": {"name": "r²SCAN", "program": "dft", "known_error": "On alloys and other crystals with few anions or none in our tests, it missed measured formation enthalpies by 0.05 eV per atom and volumes by 1.5% on average. Its competing phases and elements may have used any of our builds. Put on one zero, their energies agreed within 0.13 meV per atom in nine of ten, but about one magnetic run in fifty ended in another state."}, "notes": ["The hull is built from a list of measured and predicted phases of these elements, in the same method. Most of those were relaxed by a learned potential and then loosely by DFT, which in a few left the potential's cell as it was.", "In our tests the cohesive energies of 22 transition metals missed by 0.4 eV per atom on average, and a compound carries its elements' errors in proportion.", "The states at the Fermi level are averaged over about 0.1 eV.", "A label such as Ag1 counts that element's sites, in the structure's order.", "The formation energy is relative to hcp Mg, fcc Ag and hcp Zn.", "Our list of phases has no other structure of this formula, so none was compared."], "values": {"formation_energy_eV_per_atom": -0.152, "energy_above_hull_meV_per_atom": 11, "cohesive_energy_eV_per_atom": 2.4, "band_gap_eV": 0.0, "states_at_fermi_level_per_eV_per_atom": 0.23, "unenhanced_sommerfeld_coefficient_mJ_per_K2_per_mol_of_atoms": 0.54, "density_g_per_cm3": 7.07, "volume_Å3_per_atom": 17.13, "magnetic_order": "none", "dimensions_of_bonding": 3, "is_polar": false, "nearest_neighbours_Å": {"Ag–Zn": 2.68, "Mg–Ag": 2.83}, "neighbours": {"Mg": "8 Ag (4 at 2.83, 2 at 2.86 and 2 at 2.90 Å) and 4 Mg (2 at 3.16 and 2 at 3.24 Å)", "Ag1": "4 Zn at 2.82 Å, 4 Mg at 2.86 Å and 6 Ag (4 at 3.13 and 2 at 3.24 Å)", "Ag2": "2 Zn at 2.68 Å, 6 Mg (4 at 2.83 and 2 at 2.90 Å) and 4 Ag (2 at 3.13 and 2 at 3.24 Å)", "Zn": "8 Ag (4 at 2.68 and 4 at 2.82 Å) [cube]"}, "shortest_distances_of_other_pairs_Å": {"Zn–Zn": 3.24, "Mg–Zn": 3.29}, "lowest_mixture_of_other_formulas": [{"formula": "MgAgZn", "space_group": "Imma", "share_of_atoms": 0.5, "formation_energy_eV_per_atom": -0.17, "structure_is_by_analogy": true}, {"formula": "MgAg3", "space_group": "Cmcm", "share_of_atoms": 0.333, "formation_energy_eV_per_atom": -0.13, "structure_is_by_analogy": true}, {"formula": "MgAg", "space_group": "Pm-3m", "share_of_atoms": 0.167, "formation_energy_eV_per_atom": -0.211, "structure_is_from": "the Materials Project"}], "energy_above_that_mixture_meV_per_atom": 11}, "structure": {"cell": {"a": 4.605, "b": 13.759, "c": 3.245}, "sites": [["Mg", "4i", 0, 0.3289, 0], ["Ag", "2c", 0.5, 0, 0.5], ["Ag", "4j", 0, 0.1546, 0.5], ["Zn", "2a", 0, 0, 0]], "relaxed_in": "r²SCAN", "before_relaxation": {"source": "a calculated one from the Alexandria database", "space_group": "Cmmm", "cell": {"a": 4.456, "b": 13.197, "c": 3.605}, "sites": [["Mg", "4i", 0, 0.3348, 0], ["Ag", "2c", 0.5, 0, 0.5], ["Ag", "4j", 0, 0.1621, 0.5], ["Zn", "2a", 0, 0, 0]]}}, "notes_on_the_results": {"notes": ["DFT reaches this structure both by itself and after a learned potential has taken the relaxation's first steps. No distortion of lower symmetry was looked for, except any that an order of spins or orbitals brings, so the crystal may be unstable against one.", "No lower state came from starting with parallel spins."]}, "run_times": {"relaxation_and_ground_state": ["The learned potential PET-MAD, first guess at the structure, which DFT may not use (6 atoms): 12 s on 4 vCPUs (AMD EPYC).", "r²SCAN single point, 6 runs (6 atoms): from 7 s (320 k-points, light settings) to 16 s (864 k-points) on 4 vCPUs (AMD EPYC), summing to 64 s.", "r²SCAN relaxation, 4 runs (6 atoms): from 9 s (120 k-points, 4 steps) to 34 s (336 k-points, 15 steps) on 4 vCPUs (AMD EPYC), summing to 81 s.", "r²SCAN single point with band energies (6 atoms, 432 k-points, bands at 358 k-points): 7 s on 16 vCPUs (AMD EPYC).", "Together these used 12 vCPU-minutes."]}}